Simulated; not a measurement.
{"formula": "CsCuCl3", "space_group": "C2/c", "property": "magnetic ground state among collinear orders", "method": {"name": "r²SCAN+U+rVV10 (U = 3 eV on Cu)", "program": "dft", "known_error": "It can choose the wrong order, or give one to a crystal that really has none, and on three antiferromagnets of divalent Cu in our tests, r²SCAN with a U made the strongest coupling 1.3 to 1.9 times the measured one. Its competing phases and elements may have used any of our builds. Put on one zero, their energies agreed within 0.13 meV per atom in nine of ten, but about one magnetic run in fifty ended in another state."}, "notes": ["The moments are spins alone, and a site's is that within a sphere whose radius is about 0.4 of its atom's shortest bond.", "A label such as Cl1 counts that element's sites, in the structure's order.", "In our tests on five chlorides and bromides, the gap in r²SCAN with a U was up to 1.5 eV too narrow.", "With a U, an order of the d orbitals can distort a crystal far more than it really does."], "caution": "Some of these results are doubtful; see the notes after them.", "structure": {"cell": {"a": 7.172, "b": 12.145, "c": 6.054, "beta": 93.99}, "sites": [["Cs", "4e", 0, 0.3369, 0.25], ["Cu", "4a", 0, 0, 0], ["Cl", "4e", 0, 0.8517, 0.25], ["Cl", "8f", 0.2385, 0.0829, 0.214]], "relaxed_in": "r²SCAN+U+rVV10 (U = 3 eV on Cu)", "starting_structure": "a calculated one from the Materials Project"}, "values": {"magnetic_order": "antiferromagnetic", "kind_of_order_is_decided_in_this_method": true, "net_moment_μB_per_formula_unit": 0.0, "site_moments_μB": {"Cu": [0.6, -0.6], "Cl1": [0.15, -0.15], "Cl2": [0.08, -0.08]}, "list_of_orders": [{"order": "the ground state's order (spins opposed in none of the Cu–Cu pairs at 3.03 Å and all at 7.05 Å)", "energy_meV_per_magnetic_atom": -3.1}, {"order": "spins opposed in none of the Cu–Cu pairs at 3.03 Å and half at 7.05 Å", "energy_meV_per_magnetic_atom": -2.4}, {"order": "parallel spins", "energy_meV_per_magnetic_atom": 0}, {"order": "spins opposed in half of the Cu–Cu pairs at 3.03 Å and all at 7.05 Å", "energy_meV_per_magnetic_atom": 0.4}, {"order": "spins opposed in all of the Cu–Cu pairs at 3.03 Å and all at 7.05 Å", "energy_meV_per_magnetic_atom": 4.2}]}, "ground_state": {"method": "r²SCAN+U+rVV10", "program": "dft", "energy_above_hull_meV_per_atom": 0}, "notes_on_the_results": {"notes": ["By their coarse meshes of k-points, the list's energies can be several meV off.", "The crystal's relaxation began in space group P6_3mc with 10 atoms in the primitive cell, and didn't keep that symmetry.", "Spins are parallel out to 6.05 Å, and opposed in all of the Cu–Cu pairs at 7.05 Å and in none at 7.17 Å. The spins form alternating (010) layers, 6.1 Å apart. In the usual hexagonal axes of the undistorted crystal, they are (100) layers.", "This is the lowest state found from ten collinear starts. The list's distances and energies, per Cu, are from rougher runs with fewer k-points, on the structure relaxed from parallel spins. With the full k-points, and relaxed only where that promised a gain, this state lies 3.1 meV per Cu below parallel spins. Relaxing this order promised next to no gain, so its structure is the one to which the parallel start relaxed. The list leaves out further states, from +1.7 up.", "The electrons with a U may settle in several states, and this is the lowest that a search found in this cell. The orbitals with a U have less symmetry than the starting structure, and the atoms were free to follow. A run that starts from free atoms' orbitals, with high parallel spins, ends instead in a metal. Before DFT's relaxation, which may have begun from a structure that a learned potential had relaxed, that lies 33 meV per atom above the lowest state that a search of the orbitals finds."]}}